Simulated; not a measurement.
{"formula": "NiIr2", "space_group": "P-3m1", "property": "Mössbauer parameters", "of": {"nucleus": "193Ir"}, "method": {"name": "r²SCAN", "program": "dft", "known_error": "These runs use the DFT code's usual PAW data, as the ground state did."}, "notes": ["The hyperfine field rests on the calculated magnetic order, leaves out its orbital and dipolar parts, which can be as large, and isn't given as a value. It has hardly been tested at this nucleus, and may be several times off.", "Spin–orbit coupling is left out, which can move the gradients at and beside Ir. In our tests it moved some heavy elements' by next to nothing, and Bi's in Bi₂Se₃ by over half.", "The gradients are those of the magnetic state, whose order, uneven filling of the orbitals or slight distortion can give a site a gradient or an asymmetry that the structure's symmetry forbids.", "The remaining notes are on the crystal's structure and ground state.", "r²SCAN can give a metal moments that are too large, or that the real one lacks, and can choose the wrong order."], "caution": "The crystal's structure or ground state is in some doubt; see the notes after the results.", "structure": {"cell": {"a": 2.68, "c": 6.362}, "sites": [["Ni", "1a", 0, 0, 0], ["Ir", "2d", "1/3", "2/3", 0.3243]], "relaxed_in": "r²SCAN", "starting_structure": "a calculated one from the Alexandria database"}, "values": {"sites": {"Ir": {"isomer_shift_mm_per_s": 0.4, "quadrupole_splitting_mm_per_s": 0.35, "Vzz_1e21_V_per_m2": 2.26, "asymmetry": 0, "Vzz_axis": "along c", "contact_hyperfine_field_T": null}}}, "ground_state": {"method": "r²SCAN", "program": "dft", "energy_above_hull_meV_per_atom": 43, "magnetic_order": "antiferromagnetic", "kind_of_order_is_decided_in_this_method": false}, "notes_on_the_results": {"notes": ["The parameters are for atoms at rest. Velocities are for the γ ray of 73 keV. The splitting has the sign of eQVzz, for the ground level's tabulated quadrupole moment Q of +751 mb (Stone, IAEA, INDC(NDS)-0833, 2021).", "At Ir, a coarser mesh of k-points changes the quadrupole splitting by 0.04 mm/s.", "At Ir the calculation gives a contact hyperfine field of size 10.1 T.", "By Löwdin's projections in the DFT code, Ir's d orbitals hold 7.91 electrons, and dxy + dx²−y² − (dxz + dyz)/2 − dz² is −0.10, with z along the axis of Vzz. These counts move charge from anions to cations, so they compare only between sites with like neighbours, and to about 0.03 electron. A positive imbalance makes Vzz more positive, but uneven p orbitals, which aren't counted, often outweigh it.", "The isomer shift is against Ir metal, from the density at the nucleus by a straight line that is fitted to the measured shifts of 7 sites. So few sites make the known error itself unsure, and five of them are complex ions, which we calculated in salts of our own choice.", "The remaining notes are on the crystal's structure and ground state.", "Another structure of this formula, one from Alexandria in space group Immm, lies 36 meV per atom below the crystal.", "The magnetic order is undecided, since the lowest states are too close to rank with confidence."]}, "run_times": {"this_property": ["r²SCAN single point with electric field gradients (6 atoms, 6,300 k-points, spin-polarised): 64 s on 16 vCPUs (Intel Xeon).", "r²SCAN single point with electric field gradients on a coarser k-mesh as a check (6 atoms, 2,304 k-points, spin-polarised): 1.9 min on 4 vCPUs (Intel Xeon).", "r²SCAN single point (6 atoms, 3,042 k-points, spin-polarised): 38 s on 16 vCPUs (AMD EPYC).", "Together these used 35 vCPU-minutes."]}}